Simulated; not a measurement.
{"formula": "Ca5P3H", "space_group": "P6_3/mcm", "property": "Bader charges", "method": {"name": "r²SCAN, with Bader's analysis of the density", "program": "our DFT code", "known_error": "In our tests on over 100 crystals, our DFT code's and VASP's mean charges of an element differed by 0.01 e in the median, and by about 0.3 e at most, in perchlorates, where our DFT code's match a calculation with all the electrons."}, "notes": ["A Bader charge is not an oxidation state: in a salt it's usually smaller, and in an alloy it also counts how the atoms share the space.", "Our own script averages the atoms' charges, and gives any maximum of the density on a bond between two like atoms of a non-metal or metalloid to those atoms."], "structure": {"cell": {"a": 8.245, "c": 6.555}, "sites": [["Ca", "4d", "1/3", "2/3", 0], ["Ca", "6g", 0.2492, 0, 0.25], ["P", "6g", 0.6094, 0, 0.25], ["H", "2b", 0, 0, 0]], "relaxed_in": "r²SCAN", "starting_structure": "a calculated one from the Materials Project"}, "values": {"mean_charges_e": {"Ca": 1.4, "P": -2.07, "H": -0.8}, "mean_basin_volumes_Å3": {"Ca": 14.1, "P": 36.3, "H": 13.5}}, "ground_state": {"method": "r²SCAN", "program": "our DFT code", "energy_above_hull_meV_per_atom": 0, "magnetic_order": "none"}, "notes_on_the_results": {"notes": ["The remaining notes are on the crystal's structure and ground state.", "At its size, the gap in r²SCAN is typically 20 to 40% too narrow, by our tests, and can be under half the real one."]}, "run_times": {"this_property": ["Our DFT code, r²SCAN single point with Bader charges (18 atoms, 150 k-points): 23 s on 4 vCPUs (AMD EPYC)."]}}